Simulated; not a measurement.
{"formula": "Au2P3", "space_group": "C2/m", "property": "phonon-limited electrical resistivity", "method": {"name": "An attempt at harmonic phonons and their coupling to the electrons by linear response in r²SCAN, without spin–orbit coupling, and then at the Boltzmann equation, whose result our own script scales to the converged plasma energy", "program": "dft", "known_error": "In our tests it gave 0.35 to 1.6 times the measured resistivities of 37 compounds, and typically 0.85 times. Those runs had passed the checks that this one failed."}, "notes": ["The DFT code relaxed the crystal again in r²SCAN, where its volume is the same. Linear response gave its harmonic phonons and their coupling to the electrons, on a mesh that stands for a supercell 11 Å wide. The electrons' smearing of 0.4 eV, with which the phonons were calculated, can hide a weak charge-density wave. For the sums over the Fermi surface, the phonons and their coupling were interpolated onto a much denser mesh.", "Spin–orbit coupling is left out, which may matter with Au."], "caution": "Some of these results are doubtful; see the notes after them.", "values": {"resistivity_300K_microohm_cm": null}, "structure": {"cell": {"a": 5.892, "b": 14.453, "c": 4.736, "beta": 107.67}, "sites": [["Au", "4e", 0.25, 0.25, 0], ["Au", "4h", 0, 0.1099, 0.5], ["P", "4i", 0.318, 0, 0.0327], ["P", "8j", 0.1714, 0.378, 0.6789]], "relaxed_in": "r²SCAN", "starting_structure": "a measured one from the Crystallography Open Database"}, "ground_state": {"method": "r²SCAN", "program": "dft", "energy_above_hull_meV_per_atom": 0, "magnetic_order": "none"}, "notes_on_the_results": {"notes": ["No value is given. It is a semimetal or a poor metal, with a plasma energy of 0.6 eV in r²SCAN, whose few carriers depend too much on the functional and the mesh.", "The run's numbers follow all the same. They may be far off.", "By the Boltzmann equation, phonons give a perfect crystal 56.1 μΩ cm at 300 K, as the inverse of its mean conductivity. Its principal values are 27.5 at 32° to a, 90.9 at 14° to c and 164 along b.", "Carriers, in r²SCAN: a plasma energy of 0.62 eV, 0.02 states per eV per atom at the Fermi level, and a root mean square speed of 0.43 × 10⁶ m/s. The plasma energy is a root mean square over directions. Its principal values are 0.330 along b, 0.475 at 9° to c and 0.899 at 26° to a.", "Scattering: λ = 0.02, and λ_tr = 0.02 with each collision counted by how much it turns the current. Half of λ_tr comes from phonons under 7.2 meV. The lifetime, by Drude's formula, is 229 fs.", "In μΩ cm, the resistivity is 1207 λ_tr over the square of the plasma energy in eV, times 0.95 for how fully 300 K excites the phonons, and times 0.93 for the rest: the current favours the states that scatter least, and the bands change within kT of the Fermi level. With only the temperature and the phonons' excitation changed, as in Ziman's formula, it rises by 0.366% per K at 300 K, and falls to 11.0 μΩ cm at 77 K, where that formula errs high. Half of the resistivity at 77 K comes from phonons under 6.6 meV.", "The mean free path, weighted by the current, is 131 nm. A square wire 8 nm wide along a, the best of three directions at right angles, would have 297 μΩ cm, if its walls scatter every electron diffusely. Wires in other directions may differ: in our two tests on cubic metals, they gave up to 7% more in NiAl, and about twice as much in ReO₃.", "By Drude's formula, the resistivity is scaled from the plasma energy on the Fermi surface's mesh to the converged one. The mean free path isn't scaled, and its change with the mesh isn't given. With an eighth of the points on the mesh for the Fermi surface, the resistivity comes out 18% higher, and changes by up to 37% along single directions, and the wire's differs by 3%. The density of states on the mesh for the Fermi surface is 13% below the converged one, so λ is probably about as much too low. The figure that is given for the states at the Fermi level is the converged one, and not the mesh's. The phonons' own mesh wasn't refined. At q = (0, 1, 0), q = (0, 1, 0.5), q = (0.5, 0.5, 0) and q = (0.5, 0.5, −0.5) in the reciprocal axes of the cell that is given, where a distortion would double the primitive cell, the phonons are merely interpolated, so an instability there could be missed.", "The remaining notes are on the crystal's structure and ground state.", "The ground state's bands, in r²SCAN, touch or overlap only slightly, and that functional can close a real gap."]}, "run_times": {"this_property": ["r²SCAN single point, 2 runs (10 atoms): 8 s (48 k-points) and 20 s (256 k-points) on 4 vCPUs (Intel Xeon).", "r²SCAN single point (10 atoms, 525 k-points): 16 s on 16 vCPUs (Intel Xeon).", "r²SCAN relaxation (10 atoms, 240 k-points, 2 steps): 8 s on 16 vCPUs (AMD EPYC).", "r²SCAN DFPT electron–phonon coupling with its ground state, Boltzmann resistivity and Eliashberg equations (10 atoms, 162 k-points, 6-point q-mesh, 3,072-point fine k- and q-mesh): 38 min on 60 vCPUs (Intel Xeon).", "Together these used 38 vCPU-hours."]}}